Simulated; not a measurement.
{"formula": "Y4NiSe2S", "space_group": "P2/m", "property": "magnetic ground state among collinear orders", "method": {"name": "r²SCAN", "program": "dft", "known_error": "On metals with no moment on V to Ni or in an f shell in our tests, it told rightly whether a magnet has a net moment or is an antiferromagnet in 4 of 7, gave moments to 7 of 18 that have no magnetic order, and made weak magnets' moments several times too large. Its competing phases and elements may have used any of our builds. Put on one zero, their energies agreed within 0.13 meV per atom in nine of ten, but about one magnetic run in fifty ended in another state."}, "notes": ["The moments are spins alone, and a site's is that within a sphere whose radius is about 0.4 of its atom's shortest bond.", "A label such as Y1 counts that element's sites, in the structure's order."], "caution": "Some of these results are doubtful; see the notes after them.", "values": {"magnetic_order": "antiferromagnetic", "kind_of_order_is_decided_in_this_method": false, "net_moment_μB_per_formula_unit": 0.0, "site_moments_μB": {"Y1": [0.04, -0.04], "Y2": [0.06, -0.06], "Ni": [0.04, -0.04]}, "list_of_orders": [{"order": "the ground state's order", "energy_meV_per_magnetic_atom": -3.5}, {"order": "no moments", "energy_meV_per_magnetic_atom": 0}]}, "structure": {"cell": {"a": 7.027, "b": 3.914, "c": 7.078, "beta": 108.77}, "sites": [["Y", "2m", 0.2485, 0, 0.7695], ["Y", "2n", 0.2309, 0.5, 0.2238], ["Ni", "1a", 0, 0, 0], ["Se", "1f", 0, 0.5, 0.5], ["Se", "1g", 0.5, 0, 0.5], ["S", "1e", 0.5, 0.5, 0]], "relaxed_in": "r²SCAN", "starting_structure": "a calculated one from the Alexandria database"}, "ground_state": {"method": "r²SCAN", "program": "dft", "energy_above_hull_meV_per_atom": 38}, "notes_on_the_results": {"notes": ["By their coarse meshes of k-points, the list's energies can be several meV off.", "The magnetic order is undecided, since the lowest states are too close to rank with confidence. The values are for one of them. Spins are opposed in all of the Ni–Y2 pairs at 2.71 Å and in all of the Ni–Y1 pairs at 2.75 Å. The spins form alternating (001) layers, 1.5 to 3.7 Å apart. The pairs that Se or S bridges at over 140° are Y–S–Y at 5.57 Å (180°) and 5.66 Å (180°), all parallel; and Y–Se–Y at 5.79 to 5.98 Å (180°), all opposed. Only some starts reach its moments, and DFT often gives such a metal moments that the real one lacks, so this one's may not be real.", "This is the lowest state found from eight collinear starts. The list's distances and energies, per Y or Ni atom, are from rougher runs with fewer k-points, on the structure relaxed from parallel spins. With the two compared states relaxed and with the full k-points, this state lies 3.4 meV per Y or Ni atom below the state without moments."]}}